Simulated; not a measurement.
{"formula": "CsTlNiF6", "space_group": "Imma", "property": "magnetic ground state among collinear orders", "method": {"name": "r²SCAN+U (U = 2.4 eV on Ni)", "program": "dft", "known_error": "On oxides and halides with a U in our tests, it told rightly whether a magnet has a net moment or is an antiferromagnet in 158 of 184, missed measured ordered moments by 0.3 μB on average, and gave an order to 10 of 11 that really have none. Its competing phases and elements may have used any of our builds. Put on one zero, their energies agreed within 0.13 meV per atom in nine of ten, but about one magnetic run in fifty ended in another state."}, "notes": ["The moments are spins alone, and a site's is that within a sphere whose radius is about 0.4 of its atom's shortest bond.", "The values with spin–orbit coupling rest on a further run, with no atom moved and the spins started along c. All the others leave it out.", "In our tests on five chlorides and bromides, the gap in r²SCAN with a U was up to 1.5 eV too narrow. We have tested no fluoride, whose gap may be several eV too narrow."], "caution": "Some of these results are doubtful; see the notes after them.", "structure": {"cell": {"a": 7.554, "b": 7.913, "c": 10.618}, "sites": [["Cs", "4e", 0, 0.25, 0.5864], ["Tl", "4a", 0, 0, 0], ["Ni", "4c", 0.25, 0.25, 0.25], ["F", "4e", 0, 0.25, 0.2955], ["F", "4e", 0, 0.25, 0.9039], ["F", "16j", 0.2185, 0.0681, 0.1189]], "relaxed_in": "r²SCAN+U (U = 2.4 eV on Ni)", "starting_structure": "a calculated one from the Alexandria database"}, "values": {"magnetic_order": "antiferromagnetic", "kind_of_order_is_decided_in_this_method": true, "net_moment_μB_per_formula_unit": 0.0, "site_moments_μB": {"Ni": [1.73, -1.73]}, "with_spin_orbit": {"sizes_of_spin_moments_μB": {"Ni": 1.73}}, "without_it_on_the_same_k_points": {"sizes_of_spin_moments_μB": {"Ni": 1.73}}, "list_of_orders": [{"order": "the ground state's order (spins opposed in all of the Ni–Ni pairs at 3.78 Å and all at 6.62 Å)", "energy_meV_per_magnetic_atom": -22}, {"order": "spins opposed in all of the Ni–Ni pairs at 3.78 Å and half at 6.62 Å", "energy_meV_per_magnetic_atom": -21}, {"order": "spins opposed in all of the Ni–Ni pairs at 3.78 Å and none at 6.62 Å", "energy_meV_per_magnetic_atom": -20}, {"order": "spins opposed in half of the Ni–Ni pairs at 3.78 Å and half at 6.62 Å", "energy_meV_per_magnetic_atom": -10.9}, {"order": "parallel spins", "energy_meV_per_magnetic_atom": 0}]}, "ground_state": {"method": "r²SCAN+U", "program": "dft", "energy_above_hull_meV_per_atom": 5}, "notes_on_the_results": {"notes": ["By their coarse meshes of k-points, the list's energies can be several meV off.", "Spins are opposed in all of the Ni–Ni pairs at 3.78 Å. The spins form alternating (101) layers, 3.1 Å apart. The pairs that F bridges at over 140° are Ni–F–Ni at 3.78 Å (151°), all opposed.", "This is the lowest state found from eight collinear starts. The list's distances and energies, per Ni, are from rougher runs with fewer k-points, on the structure relaxed from parallel spins. With the full k-points, and relaxed only where that promised a gain, this state lies 22 meV per Ni below parallel spins. Relaxing this order promised next to no gain, so its structure is the one to which the parallel start relaxed. The list leaves out further states, from −1.5 up."]}}